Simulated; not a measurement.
{"formula": "Eu3InO", "space_group": "Pm-3m", "property": "orbital make-up of the electronic states", "method": {"name": "r²SCAN+rVV10, with Löwdin's projections of the states", "program": "our DFT code", "known_error": "In our tests on 61 crystals, our DFT code and VASP agreed within 0.05 eV on a centre and 1 point on a share nine times in ten, but another choice of orbitals often changes a share by 10 to 60% of itself, and typically moves a centre by 0.1 eV, or by 0.3 for an early metal's d and 0.7 for a metal's p."}, "notes": ["Our DFT code projects the states on free atoms' orbitals, made orthogonal by Löwdin's method, and our own script averages over energy, so counts and shares are approximate.", "A shell's centre is the mean energy of the middle 80% of its filled states, over all its element's atoms, and its marks are the means around their 10% and 90% points. Its count includes its share of the bonds, so a formally empty shell has one too.", "What a shell has below the lowest energy that is counted, as in the 2s bands of N, O and F, is left out, so its count can be short.", "Energies are from the Fermi level, and states are counted down to −12 eV, or −17 for In 5s. A shell may have gaps between its marks, so its centre is a mean and needn't be a level. Weight in a distant band can pull a mark far out, and the centre too.", "Densities of states are of both spins, and are converged to about 5%, except beside narrow peaks and in dips. Those at the Fermi level are averaged over about 0.1 eV, so beside a steep edge they take in its tail.", "The rest of the states lies in shells that aren't named, such as most elements' outer s, or in no orbital, as between the atoms. Most metals' empty p shells aren't projected on, so their neighbours' counts and shares take in part of that weight.", "The d shell of Eu is wide enough to take in part of the neighbours' states, so its weight in the filled states and at the Fermi level can be too high.", "These states are calculated without spin–orbit coupling, which would split Eu 4f and In 5p.", "The remaining notes are on the crystal's structure and ground state.", "r²SCAN puts Eu's filled 4f levels too high, which narrows the gap of a compound of divalent Eu or closes it, and its volume can be 5% too small. It also binds trivalent Eu too weakly, by about 0.6 eV for each Eu atom beyond its usual error, in our test against measurement."], "caution": "The crystal's structure or ground state is in some doubt; see the notes after the results.", "values": {"filled_shells": {"Eu 5d": {"electrons_per_atom": 1.4, "centre_eV": -2.14, "lower_mark_eV": -5.2, "upper_mark_eV": -0.2}, "Eu 4f": {"electrons_per_atom": 6.8, "centre_eV": -0.36, "lower_mark_eV": -0.5, "upper_mark_eV": -0.2}, "In 5s": {"electrons_per_atom": 1.1, "centre_eV": -5.1, "lower_mark_eV": -5.7, "upper_mark_eV": -4.2}, "In 5p": {"electrons_per_atom": 2.1, "centre_eV": -0.99, "lower_mark_eV": -2.0, "upper_mark_eV": -0.1}, "O 2p": {"electrons_per_atom": 4.8, "centre_eV": -4.67, "lower_mark_eV": -5.4, "upper_mark_eV": -4.0}}, "states_at_the_fermi_level_per_eV_per_atom": 1.8, "mean_states_per_eV_per_atom_in_ranges_from_the_fermi_level": {"−1.5 to 0 eV": 3.29, "−0.3 to 0 eV": 5.39, "0 to 0.3 eV": 0.75, "0 to 1.5 eV": 0.42}, "shares_at_the_fermi_level_percent": {"Eu 4f": 54, "Eu 5d": 24, "In 5p": 20, "the rest": 2}, "states_at_the_fermi_level_per_eV_per_atom_of_its_element": {"Eu 5d": 0.71, "Eu 4f": 1.6, "In 5s": 0.017, "In 5p": 1.78, "O 2p": 0.042}}, "structure": {"cell": {"a": 4.996}, "sites": [["Eu", "3c", 0, 0.5, 0.5], ["In", "1a", 0, 0, 0], ["O", "1b", 0.5, 0.5, 0.5]], "relaxed_in": "r²SCAN+rVV10", "starting_structure": "a calculated one from the Materials Project"}, "ground_state": {"method": "r²SCAN+rVV10", "program": "our DFT code", "energy_above_hull_meV_per_atom": 0, "magnetic_order": "ferromagnetic", "kind_of_order_is_decided_in_this_method": false}, "notes_on_the_results": {"notes": ["Within 1.5 eV of the Fermi level the density of states, per eV and atom and averaged over about 0.1 eV, is highest (10.69) at −0.40 eV. It stays above half of that from −0.58 to −0.18 eV. Within 1.5 eV of the Fermi level it is lowest (0.19) at +0.45 eV.", "The remaining notes are on the crystal's structure and ground state.", "The magnetic order is undecided, since the lowest states are too close to rank with confidence.", "r²SCAN+rVV10 can choose the wrong magnetic order in a metal."]}, "run_times": {"this_property": ["Our DFT code, r²SCAN+rVV10 single point with density of states (5 atoms, 7×7×7 k-mesh, 13×13×13 k-mesh for the density of states, spin-polarised): 46 s on 4 vCPUs (AMD EPYC)."]}}